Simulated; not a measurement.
{"formula": "MgVSi2O6", "space_group": "C2/c", "property": "relaxed structure and formation energy", "method": {"name": "r²SCAN+U (U = 1 eV on V)", "program": "dft", "known_error": "On oxides and halides with a U in our tests, it missed measured formation enthalpies by 0.03 eV per atom and volumes by 1% on average. Its competing phases and elements may have used any of our builds. Put on one zero, their energies agreed within 0.13 meV per atom in nine of ten, but about one magnetic run in fifty ended in another state."}, "notes": ["A learned potential took the relaxation's first steps, and DFT finished it. No distortion of lower symmetry was looked for, except any that an order of spins or orbitals brings, so the crystal may be unstable against one.", "The hull is built from a list of measured and predicted phases of these elements, in the same method. Most of those were relaxed by a learned potential and then loosely by DFT, which in a few left the potential's cell as it was.", "The energies of the metals with a U, and of O₂, F₂ and Cl₂, each have a shift that is fitted to measured formation enthalpies.", "A label such as O1 counts that element's sites, in the structure's order.", "The formation energy is relative to hcp Mg, V's fitted energy, diamond Si and O₂'s fitted energy.", "Its gap is called direct or indirect in the zone of the magnetic cell, which is twice as large as the crystal's primitive cell and folds its bands.", "In our tests on oxides, the gap in r²SCAN with a U missed measured ones by 0.5 eV on average, and was about as often too wide as too narrow.", "r²SCAN+U can choose the wrong magnetic order, or give one to a crystal that really has none."], "values": {"formation_energy_eV_per_atom": -2.931, "energy_above_hull_meV_per_atom": 29, "band_gap_eV": 2.68, "gap_is_direct": false, "least_direct_gap_eV": 2.72, "density_g_per_cm3": 3.46, "volume_Å3_per_atom": 10.92, "magnetic_order": "antiferromagnetic", "kind_of_order_is_decided_in_this_method": true, "net_moment_μB_per_formula_unit": 0.0, "dimensions_of_bonding": 3, "is_polar": false, "nearest_neighbours_Å": {"Si–O": 1.59, "Mg–O": 2.02, "V–O": 2.13}, "neighbours": {"Mg": "6 O (2 at 2.02, 2 at 2.09 and 2 at 2.16 Å) [MgO₆ octahedron, angles 81 to 96°]", "V": "6 O (4 at 2.13 and 2 at 2.29 Å)", "Si": "4 O at 1.59 to 1.67 Å [SiO₄ tetrahedron, angles 101 to 119°]", "O1": "1 Si at 1.61 Å, 2 Mg at 2.09 and 2.16 Å and 1 V at 2.13 Å", "O2": "1 Si at 1.59 Å, 1 Mg at 2.02 Å and 1 V at 2.13 Å", "O3": "2 Si at 1.65 and 1.67 Å (136° apart) and 1 V at 2.29 Å"}, "shortest_distances_of_other_pairs_Å": {"V–Si": 2.85, "Mg–V": 3.05, "Si–Si": 3.08, "Mg–Mg": 3.16, "Mg–Si": 3.26}, "lowest_mixture_of_other_formulas": [{"formula": "MgSiO3", "space_group": "P2_1/c", "share_of_atoms": 0.5, "formation_energy_eV_per_atom": -3.158, "structure_is_from": "the Materials Project"}, {"formula": "V2SiO4", "space_group": "Fd-3m", "share_of_atoms": 0.35, "formation_energy_eV_per_atom": -2.609, "structure_is_from": "the Materials Project"}, {"formula": "SiO2", "space_group": "P3_221", "share_of_atoms": 0.15, "formation_energy_eV_per_atom": -3.12, "structure_is_from": "the Materials Project"}], "energy_above_that_mixture_meV_per_atom": 29}, "structure": {"cell": {"a": 10.078, "b": 8.81, "c": 5.287, "beta": 111.5}, "sites": [["Mg", "4e", 0, 0.0984, 0.25], ["V", "4e", 0, 0.7298, 0.25], ["Si", "8f", 0.2106, 0.4099, 0.2077], ["O", "8f", 0.1172, 0.0885, 0.6669], ["O", "8f", 0.1284, 0.2522, 0.1716], ["O", "8f", 0.1533, 0.471, 0.8867]], "relaxed_in": "r²SCAN+U (U = 1 eV on V)", "before_relaxation": {"source": "a calculated one from the Alexandria database", "space_group": "C2/c", "cell": {"a": 10.198, "b": 8.937, "c": 5.354, "beta": 111.47}, "sites": [["Mg", "4e", 0, 0.0994, 0.25], ["V", "4e", 0, 0.7291, 0.25], ["Si", "8f", 0.2109, 0.4102, 0.2098], ["O", "8f", 0.1172, 0.0884, 0.665], ["O", "8f", 0.1279, 0.2538, 0.1721], ["O", "8f", 0.1539, 0.4717, 0.8898]]}}, "notes_on_the_results": {"notes": ["The lowest orders that were compared lie within 1 meV per magnetic atom of each other, so in this method the crystal would order only below about 10 K, if at all, unless other pairs of spins couple more strongly.", "Through its 6 O, Mg shares edges with 2 Mg and 3 V, and corners with 6 Si. Through its 6 O, V shares edges with 3 Mg and 2 Si, and corners with 4 Si. Through its 4 O, Si shares an edge with 1 V, and corners with 3 Mg, 2 V and 2 Si (Si–O–Si 136°).", "Another structure of this formula, one from the Materials Project in space group Pbca, lies 13 meV per atom below the crystal. That structure has a formation energy of −2.943 eV per atom and 10.6 Å³ per atom, and is listed with 80 atoms in its primitive cell. On its own mesh of k-points, that structure's gap is 2.8 eV in r²SCAN+U (a full calculation may find another magnetic order, and a gap that differs by about 1 eV).", "Occupations of the d shells' natural orbitals, out of 1 for each spin, with U = 1 eV on V: V, majority 0.99 × 2, 0.98, 0.15, 0.11 and minority 0.12, 0.10, 0.04 × 2, 0.03."]}, "run_times": {"relaxation_and_ground_state": ["The learned potential PET-OMat, first guess at the structure, which DFT may not use (20 atoms): 10 s on 4 vCPUs (Intel Xeon).", "r²SCAN+U single point (20 atoms, 45 k-points, spin-polarised): 18 s on 4 vCPUs (AMD EPYC).", "r²SCAN+U relaxation (20 atoms, 45 k-points, spin-polarised, 6 steps): 14 s on 16 vCPUs (AMD EPYC).", "r²SCAN+U single point, 5 runs (20 atoms, light settings): from 10 s (45 k-points) to 20 s (45 k-points, spin-polarised) on 4 vCPUs (AMD EPYC), summing to 78 s.", "r²SCAN+U single point, 13 runs (spin-polarised): from 8 s (20 atoms, 64 k-points, light settings) to 43 s (40 atoms, 112 k-points) on 16 vCPUs (AMD EPYC), summing to 3.0 min.", "r²SCAN+U single point with band energies, 2 runs (40 atoms, 112 k-points, spin-polarised): 59 s (bands at 51 k-points) and 88 s (bands at 107 k-points) on 16 vCPUs (AMD EPYC).", "Together these used 97 vCPU-minutes."]}}